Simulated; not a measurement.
{"formula": "K2Mn(CO3)2", "space_group": "R-3m", "property": "relaxed structure and formation energy", "method": {"name": "r²SCAN+U (U = 1.7 eV on Mn)", "program": "dft", "known_error": "On oxides and halides with a U in our tests, it missed measured formation enthalpies by 0.03 eV per atom and volumes by 1% on average. Its competing phases and elements may have used any of our builds. Put on one zero, their energies agreed within 0.13 meV per atom in nine of ten, but about one magnetic run in fifty ended in another state."}, "notes": ["A learned potential took the relaxation's first steps, and DFT finished it. No distortion of lower symmetry was looked for, except any that an order of spins or orbitals brings, so the crystal may be unstable against one.", "The hull is built from a list of measured and predicted phases of these elements, in the same method. Most of those were relaxed by a learned potential and then loosely by DFT, which in a few left the potential's cell as it was.", "The energies of the metals with a U, and of O₂, F₂ and Cl₂, each have a shift that is fitted to measured formation enthalpies.", "The formation energy is relative to bcc K, Mn's fitted energy, graphite and O₂'s fitted energy.", "Our list of phases has no other structure of this formula, so none was compared.", "Its gap is called direct or indirect in the zone of the magnetic cell, which is twice as large as the crystal's primitive cell and folds its bands.", "In our tests on oxides of divalent Mn or Ni, the gap in r²SCAN with a U was mostly too narrow, by up to 1.8 eV.", "r²SCAN+U can choose the wrong magnetic order, or give one to a crystal that really has none."], "structure": {"cell": {"a": 5.245, "c": 17.42}, "sites": [["K", "6c", 0, 0, 0.2103], ["Mn", "3a", 0, 0, 0], ["C", "6c", 0, 0, 0.4077], ["O", "18h", 0.1419, 0.8581, 0.5911]], "relaxed_in": "r²SCAN+U (U = 1.7 eV on Mn)", "before_relaxation": {"source": "a calculated one from the Open Quantum Materials Database", "space_group": "R-3m", "cell": {"a": 5.249, "c": 17.107}, "sites": [["K", "6c", 0, 0, 0.2107], ["Mn", "3a", 0, 0, 0], ["C", "6c", 0, 0, 0.4078], ["O", "18h", 0.1429, 0.8571, 0.5906]]}}, "values": {"formation_energy_eV_per_atom": -1.94, "energy_above_hull_meV_per_atom": 0, "band_gap_eV": 4.29, "gap_is_direct": true, "least_direct_gap_eV": 4.29, "density_g_per_cm3": 3.04, "volume_Å3_per_atom": 12.58, "magnetic_order": "antiferromagnetic", "kind_of_order_is_decided_in_this_method": true, "net_moment_μB_per_formula_unit": 0.0, "dimensions_of_bonding": 3, "is_polar": false, "nearest_neighbours_Å": {"C–O": 1.29, "Mn–O": 2.18, "K–O": 2.76}, "neighbours": {"K": "9 O (6 at 2.76 and 3 at 2.92 Å), 4 C (3 at 3.14 and 1 at 3.44 Å) and 3 K at 3.39 Å [3 more C at 3.85 Å]", "Mn": "6 O at 2.18 Å [MnO₆ octahedron]", "C": "3 O at 1.29 Å and 4 K (3 at 3.14 and 1 at 3.44 Å)", "O": "1 C at 1.29 Å, 1 Mn at 2.18 Å (C–O–Mn 142°) and 3 K (2 at 2.76 and 1 at 2.92 Å)"}, "shortest_distances_of_other_pairs_Å": {"K–Mn": 3.66}, "lowest_mixture_of_other_formulas": [{"formula": "K2CO3", "space_group": "P2_1/c", "share_of_atoms": 0.545, "formation_energy_eV_per_atom": -1.988, "structure_is_from": "the Materials Project"}, {"formula": "MnCO3", "space_group": "R-3c", "share_of_atoms": 0.455, "formation_energy_eV_per_atom": -1.855, "structure_is_from": "the Materials Project"}], "energy_above_that_mixture_meV_per_atom": -12}, "notes_on_the_results": {"notes": ["Through its 6 O, Mn shares corners with 6 C. Through its 3 O, C shares corners with 3 Mn. That count leaves out K.", "The relaxed crystal is itself among the listed phases, one from OQMD.", "Occupations of the d shells' natural orbitals, out of 1 for each spin, with U = 1.7 eV on Mn: Mn, majority 1.00 × 3, 0.99 × 2 and minority 0.07 × 2, 0.03 × 2, 0.02."]}, "run_times": {"relaxation_and_ground_state": ["The learned potential PET-OMat, first guess at the structure, which DFT may not use (11 atoms): 10 s on 4 vCPUs (AMD EPYC).", "r²SCAN+U single point, 7 runs (spin-polarised): from 4 s (11 atoms, 50 k-points, light settings) to 18 s (22 atoms, 32 k-points, light settings) on 4 vCPUs, summing to 54 s.", "r²SCAN+U single point (22 atoms, 160 k-points, spin-polarised): 15 s on 16 vCPUs (Intel Xeon).", "r²SCAN+U relaxation (11 atoms, 108 k-points, spin-polarised, 7 steps): 10 s on 16 vCPUs (Intel Xeon).", "r²SCAN+U single point with band energies, 2 runs (22 atoms, 160 k-points, spin-polarised): 21 s (bands at 16 k-points) and 26 s (bands at 99 k-points) on 16 vCPUs (Intel Xeon).", "Together these used 23 vCPU-minutes."]}}